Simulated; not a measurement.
{"formula": "C6H9N2O5P", "space_group": "Cc", "property": "refractive index and optical absorption", "method": {"name": "r²SCAN+rVV10 by independent particles, moved to HSE06's gap, without excitons, local fields, phonons or spin–orbit coupling", "program": "dft", "known_error": "In our tests on three crystals of molecules or rare-gas atoms the refractive index was 6 to 9% too high, partly because their relaxed cells are denser than the measured ones."}, "notes": ["Local fields, which are strong in a molecule or a molecular ion, would lower the index most along its bonds, and can halve the birefringence, though they hardly changed a carbonate's.", "The onsets rest on HSE06's gap, which is too narrow in such crystals, and leave out excitons, which lower a real edge and so take back much of that error, or reverse it. In our two tests, that gap lay 0.3 and 0.4 eV above the measured edge of absorption.", "Coordinates of k are in the reciprocal axes of the conventional cell.", "The remaining notes are on the crystal's structure and ground state.", "In a crystal of molecules, the gap in r²SCAN+rVV10 was typically 35 to 45% narrower than by G₀W₀ in our tests."], "structure": {"cell": {"a": 4.767, "b": 23.509, "c": 8.057, "beta": 106.55}, "sites": [["C", "4a", 0, 0.0953, 0], ["C", "4a", 0.0626, 0.179, 0.7739], ["C", "4a", 0.1705, 0.125, 0.7673], ["C", "4a", 0.2969, 0.2505, 0.408], ["C", "4a", 0.384, 0.3514, 0.5107], ["C", "4a", 0.4204, 0.3088, 0.3986], ["H", "4a", 0.0851, 0.2104, 0.6806], ["H", "4a", 0.1017, 0.4809, 0.1665], ["H", "4a", 0.1714, 0.2867, 0.8851], ["H", "4a", 0.2762, 0.1114, 0.6714], ["H", "4a", 0.2308, 0.0457, 0.8645], ["H", "4a", 0.2693, 0.3436, 0.6067], ["H", "4a", 0.3893, 0.1662, 0.3952], ["H", "4a", 0.4608, 0.4151, 0.8721], ["H", "4a", 0.4835, 0.4401, 0.5826], ["P", "4a", 0.0277, 0.4472, 0.9038], ["O", "4a", 0.0523, 0.2458, 0.4315], ["O", "4a", 0.2199, 0.4668, 0.0882], ["O", "4a", 0.2378, 0.411, 0.8285], ["O", "4a", 0.2833, 0.0916, 0.4198], ["O", "4a", 0.4195, 0.0012, 0.2895], ["N", "4a", 0.1409, 0.0855, 0.8808], ["N", "4a", 0.462, 0.2069, 0.388]], "relaxed_in": "r²SCAN+rVV10", "starting_structure": "a measured one from the Crystallography Open Database"}, "values": {"refractive_index_at_long_wavelengths": 1.66, "electronic_permittivity": 2.74, "refractive_index_at_589_nm": 1.68, "refractive_index_at_589_nm_by_polarisation": {"at 52° from c": 1.52, "along b": 1.74, "at 36° from a": 1.78}, "birefringence_at_long_wavelengths": 0.229, "birefringence_at_589_nm": 0.251, "abbe_number": 33, "onset_of_direct_absorption_at_1_per_μm_eV": 4.68, "onset_above_band_gap_eV": 0.13, "onset_of_direct_absorption_at_10_per_μm_eV": 4.78, "direct_absorption_at_589_nm_per_μm": 0, "efficiency_of_an_ideal_solar_cell_0.5_μm_thick_by_direct_absorption_percent": 0.0}, "ground_state": {"method": "r²SCAN+rVV10", "program": "dft", "energy_above_hull_meV_per_atom": 149, "magnetic_order": "none"}, "notes_on_the_results": {"notes": ["Every transition is moved up by 1.21 eV, which makes the least direct gap 4.59 eV, as in HSE06. The band gap in HSE06 is 4.55 eV, and without phonons nothing is absorbed between the two.", "The transition across r²SCAN+rVV10's least direct gap, at the zone-boundary point k = (0, 1, 0), is weak: its Kane energy 2|p|²/m is 0.04 eV, as a mean over polarisations. The first transition at that point whose mean Kane energy is 1 eV or more lies 1.39 eV higher.", "Some polarisation reaches 1 per μm at 4.60 eV, and at 4.70 eV all of them do, a spread of 0.09 eV. The first polarisation lies along b and the last at 35° from c, 90° apart.", "Up to 12 eV, the mean ε₂, smoothed by 0.1 eV, has peaks of 0.77 at 4.9 eV, 1.8 at 5.8 eV, 3.8 at 6.6 eV and 2.4 at 7.9 eV.", "The remaining notes are on the crystal's structure and ground state.", "Its volume ends 5% smaller than in the measured structure from which it began. The calculation leaves out thermal and zero-point expansion."]}, "run_times": {"this_property": ["HSE06 single point with band energies (46 atoms, 15 k-points, bands at 6 k-points): 52 s on 16 vCPUs (Intel Xeon).", "r²SCAN+rVV10 single point with independent-particle optics (46 atoms, 48 k-points, 12-point k-mesh for the optics, 186 bands, k·p interpolation between the k-points): 52 s on 16 vCPUs (Intel Xeon).", "r²SCAN+rVV10 single point with independent-particle optics (46 atoms, 48 k-points, 1 k-point for the optics, 64 empty bands): 72 s on 16 vCPUs (Intel Xeon).", "Together these used 47 vCPU-minutes."]}}